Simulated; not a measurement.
{"material": "amorphous SiO₂/largely crystalline HfO₂ with an oxide layer of 50% Ag and 50% Lu, at 10.9×10¹⁴ cations/cm²", "family": "thinner and thicker dipole layers between amorphous silica and largely crystalline hafnia", "design": {"dopant": "Lu", "codopant": "Ag", "share": 50, "cations": 12}, "added_cations_1e14_per_cm2": {"Ag": 5.44, "Lu": 5.44}, "method": "Learned potentials made this structure. NEP89 quenched the two films, and PET-MAD relaxed them, and then, with every mass set to 25 u, melted the middle of the stack at 5000 K, held it at 3200 K for 4.5 ps, cooled it to 1400 K in 9 ps and then to 100 K, and relaxed it. r²SCAN at 500 eV (PAW, Γ point, dipole correction) then relaxed it for up to 12 steps, towards 0.12 eV/Å. Atoms tagged 0 stayed where the potentials put them, and those tagged 2 moved as one body. The undoped stacks' and crystalline oxides' values were calculated beforehand in the DFT code, with the same PAW files. A threshold shift is the vacuum step of a blank, which is the same stack with a layer of HfO₂, less this stack's. The blank's layer has as many cations as this one. What HSE06 adds to the blank is taken from a blank with eight. No cell was tested for whether bonds still join the silica to the hafnia.", "check_against_measurements": "At this dose the method failed its check. With La, Al and Y, mean shifts from the blank were 0.37 V off, where predicting no shift gives 0.29, though the three came out in the measured order. From the stack with no layer, which wasn't the check's zero, they were 0.20 V off. The measured values were interpolated or scaled from other doses, and the other elements and quantities are unchecked at this one. No measured shift was compared for Ag. No measured shift was compared for Lu.", "limits": "There is no silicon channel, gate metal or fixed charge, and the layer was put at the interface by hand. The potentials have no explicit long-range electrostatics. PET-MAD's energies favour large dipoles more than r²SCAN's do, so it probably exaggerates differences between layers. The slab's free faces can set its gap. The melt's height is fixed by an assumed volume for each oxide, which the added thickness mostly repeats.", "note": "This is one small glass. Its step scatters from glass to glass by 0.6 to 1.2 V, depending on the layer, so only the mean of many is a prediction. A state's shares are as the DFT code divides it among the atoms, and another division would give other shares.", "zero_of_the_shifts": "The blank only adds HfO₂ to HfO₂, which should shift nothing, yet its vacuum step lies 0.41 ± 0.05 V from that of the stack with no layer, for an unknown cause. So the zero of these shifts is unsure by about that much, and those from the blank were mostly more negative than the measured ones.", "threshold_shift_of_all_cells_V": {"mean": -1.001, "standard_error": 0.092, "cells": 122, "mean_from_the_stack_with_no_layer": -0.573}, "r2SCAN": {"vacuum_step_hafnia_less_silica_eV": -0.879, "slab_gap_eV": 2.671, "highest_filled_state_shares": {"O": 0.58, "Si": 0.02, "Hf": 0.0, "Lu": 0.02, "Ag": 0.38}, "lowest_empty_state_shares": {"O": 0.44, "Si": 0.03, "Hf": 0.04, "Lu": 0.04, "Ag": 0.45}, "threshold_shift_V": -0.98, "largest_force_left_eV_per_angstrom": 0.643, "dopants": {"Ag": {"effective_coordination_number": 3.08, "oxygen_bond_angstrom": 2.32, "share_of_its_oxygens_on_Si": 0.62, "share_of_its_oxygens_on_Hf": 0.31}, "Lu": {"effective_coordination_number": 4.89, "oxygen_bond_angstrom": 2.18, "share_of_its_oxygens_on_Si": 0.38, "share_of_its_oxygens_on_Hf": 0.62}}, "Si_O_Si_bridges": 42, "oxygens_on_one_Si": 12, "O_O_bonds": 0}, "structure_from_the_learned_potentials": {"cell_angstrom": [10.5, 10.5, 30.0], "elements": "O Si O O O O Si O O O Si O O Si O O Si Si Si O O Si O O O Si Si O Si O O O Si O O Si Si O O Si O Si O Si O O O O Si Si O O Si O O Si O O Si O O O O O O O Si O O O Si O O O Hf O O O O O Hf O O Hf O O Hf O O O Hf O O O Hf O O O Hf O Hf O O O O O O O O O O O Hf O O Hf Hf Hf O O Hf O O Hf Hf Hf Hf Hf Hf Hf O O O Hf Hf Hf O O O O O O Hf O Lu Ag Ag Ag Lu O O O Ag O O O O Ag Ag Lu O O O O Lu O Lu Lu", "tags": "010010001011001101110100101100110100100110001000000100100001011101101111112212221112112212212112212111222112122222112122222121222111111121111212111111111111111111111111", "positions_angstrom": [[7.891, 5.193, 6.518], [9.283, 1.853, 11.023], [6.822, 0.282, 8.248], [1.609, 0.13, 8.199], [10.4, 1.721, 9.791], [0.536, 1.276, 6.077], [8.693, 3.921, 7.183], [8.406, 7.182, 8.22], [2.35, 0.929, 10.3], [0.491, 7.145, 8.112], [8.556, 4.821, 10.241], [7.957, 1.853, 9.977], [2.058, 3.404, 5.569], [9.74, 7.282, 9.158], [9.591, 6.108, 10.293], [7.093, 9.051, 10.166], [4.563, 2.6, 8.457], [2.1, 5.407, 14.367], [2.867, 5.009, 11.45], [7.032, 5.315, 10.59], [5.439, 8.671, 7.952], [8.502, 9.176, 10.984], [3.94, 5.146, 5.43], [1.858, 6.798, 5.839], [2.525, 5.908, 10.147], [4.308, 0.776, 6.128], [5.657, 6.021, 11.156], [3.338, 6.128, 15.093], [6.03, 9.64, 9.102], [7.02, 7.79, 6.046], [8.438, 8.24, 12.287], [3.647, 1.635, 12.577], [7.302, 1.797, 8.514], [9.723, 8.687, 9.97], [4.41, 7.724, 5.684], [0.564, 7.515, 6.516], [8.869, 9.034, 16.337], [9.622, 7.086, 5.888], [4.414, 2.258, 5.38], [3.164, 2.189, 11.185], [10.267, 1.885, 12.387], [1.221, 1.483, 9.001], [6.127, 2.892, 8.555], [3.434, 6.524, 6.166], [4.501, 4.886, 11.575], [3.928, 3.719, 7.503], [5.436, 10.142, 5.771], [4.317, 1.161, 7.72], [8.194, 6.815, 6.639], [3.628, 3.622, 5.914], [8.135, 2.38, 7.23], [0.674, 6.086, 14.774], [0.884, 2.815, 6.498], [3.536, 6.479, 7.776], [8.893, 0.181, 11.454], [1.424, 10.497, 6.577], [8.848, 4.271, 8.743], [2.868, 0.084, 5.84], [5.616, 8.594, 6.335], [8.975, 3.652, 11.319], [0.703, 9.109, 6.258], [5.838, 6.935, 12.44], [2.214, 3.495, 11.356], [4.764, 10.162, 10.038], [10.112, 3.799, 6.409], [4.133, 2.619, 9.989], [3.461, 6.949, 9.309], [1.507, 2.741, 8.014], [4.951, 6.865, 9.946], [10.251, 9.765, 16.637], [3.25, 9.748, 10.448], [2.853, 8.475, 9.525], [3.829, 9.767, 16.247], [9.009, 7.421, 16.546], [10.097, 0.73, 23.091], [8.349, 10.114, 22.804], [10.012, 1.058, 20.948], [6.597, 9.792, 24.616], [8.348, 7.391, 22.612], [8.344, 2.141, 22.604], [8.226, 7.06, 20.358], [6.571, 8.465, 20.341], [1.904, 8.051, 16.773], [4.846, 8.645, 24.193], [6.034, 7.809, 16.106], [5.328, 5.208, 17.055], [1.345, 8.647, 24.196], [1.345, 4.868, 22.806], [4.355, 7.455, 18.736], [4.846, 10.115, 22.801], [8.346, 3.392, 24.19], [1.494, 3.018, 19.839], [8.347, 4.866, 22.804], [5.697, 9.932, 14.355], [4.954, 1.47, 19.955], [3.097, 2.1, 24.56], [3.101, 7.351, 24.569], [8.515, 1.253, 18.756], [6.596, 5.98, 23.095], [1.53, 9.378, 19.97], [7.556, 9.973, 19.339], [10.161, 6.206, 20.909], [4.844, 4.867, 22.805], [6.593, 7.352, 24.564], [6.595, 2.1, 24.558], [3.241, 0.875, 20.879], [9.174, 3.801, 19.64], [4.842, 7.392, 22.609], [1.552, 0.922, 18.062], [4.844, 2.141, 22.604], [10.092, 2.098, 24.563], [1.346, 10.116, 22.804], [3.096, 0.73, 23.089], [1.343, 7.394, 22.614], [6.519, 5.952, 20.98], [1.373, 0.959, 20.081], [8.348, 8.644, 24.195], [5.827, 3.314, 17.596], [3.095, 9.793, 24.617], [1.342, 2.143, 22.607], [4.845, 3.392, 24.19], [10.098, 9.791, 24.62], [10.093, 7.349, 24.572], [1.387, 7.552, 20.487], [10.096, 5.982, 23.098], [8.295, 2.271, 20.473], [1.344, 3.394, 24.192], [6.598, 0.729, 23.088], [3.095, 5.982, 23.097], [1.728, 10.038, 16.659], [1.234, 6.4, 18.873], [3.072, 6.533, 20.988], [6.783, 0.765, 20.899], [5.778, 10.255, 16.429], [5.014, 7.17, 20.49], [0.467, 4.596, 19.542], [6.595, 4.54, 24.618], [6.461, 2.921, 19.528], [8.397, 9.286, 14.823], [7.858, 6.336, 18.599], [5.587, 0.081, 18.623], [10.095, 4.539, 24.62], [7.174, 6.102, 16.745], [3.094, 4.54, 24.62], [3.718, 10.402, 13.785], [0.531, 10.007, 12.532], [8.637, 0.872, 14.199], [9.975, 7.176, 13.349], [9.283, 2.816, 17.331], [2.099, 3.832, 14.744], [9.071, 8.74, 19.737], [4.158, 2.563, 18.489], [5.3, 5.332, 14.284], [2.918, 9.492, 11.99], [9.807, 2.332, 15.394], [7.666, 4.053, 16.954], [5.928, 1.722, 16.346], [2.362, 3.143, 17.228], [8.431, 4.596, 13.335], [6.875, 8.027, 13.943], [7.641, 9.622, 17.283], [1.822, 0.38, 14.761], [7.502, 5.972, 14.692], [0.254, 4.411, 17.528], [0.891, 2.24, 14.132], [2.204, 5.67, 12.745], [3.992, 7.351, 16.743], [0.413, 6.553, 16.863]]}, "structure_after_r2SCAN": {"cell_angstrom": [10.5, 10.5, 30.0], "elements": "O Si O O O O Si O O O Si O O Si O O Si Si Si O O Si O O O Si Si O Si O O O Si O O Si Si O O Si O Si O Si O O O O Si Si O O Si O O Si O O Si O O O O O O O Si O O O Si O O O Hf O O O O O Hf O O Hf O O Hf O O O Hf O O O Hf O O O Hf O Hf O O O O O O O O O O O Hf O O Hf Hf Hf O O Hf O O Hf Hf Hf Hf Hf Hf Hf O O O Hf Hf Hf O O O O O O Hf O Lu Ag Ag Ag Lu O O O Ag O O O O Ag Ag Lu O O O O Lu O Lu Lu", "tags": "010010001011001101110100101100110100100110001000000100100001011101101111112212221112112212212112212111222112122222112122222121222111111121111212111111111111111111111111", "positions_angstrom": [[7.891, 5.193, 6.518], [9.304, 1.847, 10.947], [6.822, 0.282, 8.248], [1.609, 0.13, 8.199], [10.316, 1.67, 9.634], [0.536, 1.276, 6.077], [8.693, 3.921, 7.183], [8.406, 7.182, 8.22], [2.321, 0.972, 10.291], [0.491, 7.145, 8.112], [8.589, 4.81, 10.256], [7.917, 1.914, 9.976], [2.058, 3.404, 5.569], [9.74, 7.282, 9.158], [9.622, 6.11, 10.294], [7.093, 9.034, 10.148], [4.563, 2.6, 8.457], [2.175, 5.556, 14.263], [2.926, 5.083, 11.406], [7.085, 5.355, 10.646], [5.439, 8.671, 7.952], [8.532, 9.232, 10.903], [3.94, 5.146, 5.43], [1.858, 6.798, 5.839], [2.566, 5.924, 10.083], [4.308, 0.776, 6.128], [5.714, 6.107, 11.143], [3.482, 6.149, 14.988], [6.03, 9.64, 9.102], [7.02, 7.79, 6.046], [8.519, 8.279, 12.204], [3.453, 1.71, 12.602], [7.302, 1.797, 8.514], [9.73, 8.721, 9.893], [4.41, 7.724, 5.684], [0.564, 7.515, 6.516], [8.903, 9.434, 15.886], [9.622, 7.086, 5.888], [4.414, 2.258, 5.38], [3.099, 2.237, 11.157], [10.416, 1.825, 12.19], [1.221, 1.483, 9.001], [6.127, 2.892, 8.555], [3.434, 6.524, 6.166], [4.558, 4.963, 11.573], [3.928, 3.719, 7.503], [5.436, 10.142, 5.771], [4.317, 1.161, 7.72], [8.194, 6.815, 6.639], [3.628, 3.622, 5.914], [8.135, 2.38, 7.23], [0.777, 6.285, 14.646], [0.884, 2.815, 6.498], [3.536, 6.479, 7.776], [8.83, 0.231, 11.38], [1.424, 10.497, 6.577], [8.848, 4.271, 8.743], [2.868, 0.084, 5.84], [5.616, 8.594, 6.335], [9.041, 3.626, 11.283], [0.703, 9.109, 6.258], [5.852, 7.108, 12.37], [2.22, 3.595, 11.331], [4.775, 10.208, 10.004], [10.112, 3.799, 6.409], [4.13, 2.63, 9.996], [3.503, 6.983, 9.289], [1.507, 2.741, 8.014], [5.0, 6.885, 9.896], [10.363, 9.762, 16.474], [3.287, 9.747, 10.444], [2.885, 8.499, 9.493], [3.878, 10.185, 16.184], [8.912, 7.813, 15.674], [10.361, 1.179, 22.58], [8.614, 10.563, 22.293], [10.254, 1.504, 20.443], [6.862, 10.241, 24.105], [8.612, 7.839, 22.101], [8.609, 2.59, 22.094], [8.564, 7.487, 19.863], [6.869, 8.827, 19.789], [2.069, 8.304, 16.283], [5.11, 9.093, 23.682], [6.143, 8.044, 15.875], [5.587, 5.596, 17.045], [1.61, 9.095, 23.686], [1.61, 5.316, 22.296], [4.435, 8.143, 18.417], [5.11, 10.564, 22.29], [8.61, 3.84, 23.68], [1.883, 3.576, 19.46], [8.611, 5.314, 22.293], [5.655, 10.079, 14.174], [5.174, 1.87, 19.645], [3.362, 2.548, 24.049], [3.365, 7.799, 24.058], [8.672, 1.739, 18.3], [6.861, 6.428, 22.584], [1.788, 9.912, 18.93], [7.863, 10.417, 18.958], [10.484, 6.73, 20.442], [5.108, 5.316, 22.294], [6.857, 7.8, 24.053], [6.86, 2.548, 24.047], [3.403, 1.227, 20.406], [9.545, 4.25, 19.333], [5.107, 7.84, 22.098], [1.18, 1.669, 17.566], [5.108, 2.59, 22.093], [10.357, 2.547, 24.052], [1.61, 10.565, 22.293], [3.36, 1.179, 22.578], [1.607, 7.842, 22.103], [6.839, 6.369, 20.415], [1.553, 1.613, 19.57], [8.612, 9.092, 23.684], [6.072, 3.65, 17.287], [3.359, 10.241, 24.106], [1.607, 2.592, 22.096], [5.109, 3.84, 23.679], [10.362, 10.239, 24.109], [10.358, 7.797, 24.062], [1.698, 8.153, 19.938], [10.36, 6.43, 22.587], [8.497, 2.78, 20.01], [1.609, 3.843, 23.682], [6.862, 1.177, 22.578], [3.359, 6.431, 22.586], [1.816, 10.261, 16.746], [1.5, 6.959, 18.443], [3.299, 6.992, 20.499], [7.055, 1.176, 20.472], [5.838, 10.556, 16.216], [5.277, 7.586, 20.018], [0.8, 5.123, 19.144], [6.86, 4.989, 24.107], [6.649, 3.382, 19.224], [8.43, 10.02, 14.466], [8.686, 6.8, 18.009], [5.832, 0.512, 18.308], [10.36, 4.988, 24.109], [7.426, 6.378, 16.402], [3.358, 4.989, 24.109], [3.61, 10.448, 13.776], [-0.115, 10.102, 13.233], [7.82, 1.79, 14.47], [10.094, 7.156, 13.09], [9.764, 3.185, 16.99], [2.152, 3.963, 14.535], [9.41, 9.231, 19.419], [4.372, 2.877, 18.144], [5.394, 5.315, 14.13], [3.045, 9.478, 11.974], [9.838, 2.806, 14.942], [7.92, 4.336, 16.712], [6.06, 2.041, 15.95], [2.849, 3.41, 16.667], [8.757, 4.404, 13.631], [6.967, 8.259, 13.767], [7.756, 9.91, 16.966], [1.751, 0.526, 14.769], [7.491, 6.058, 14.43], [0.528, 4.919, 17.188], [1.041, 2.321, 13.84], [2.272, 5.839, 12.652], [4.122, 7.553, 16.491], [0.338, 7.083, 16.562]]}, "run_times": ["melt and quench of 2 cells with the learned potential PET-MAD, 64 runs (168 atoms): 2,308 to 5,326 s each on 4 vCPUs (AMD EPYC, Intel Xeon).", "r²SCAN relaxation, 125 runs (168 atoms): 147 to 1,434 s each on 16 vCPUs (AMD EPYC, Intel Xeon).", "HSE06 single point, 4 runs (168 atoms): 546 to 1,213 s each on 16 vCPUs (AMD EPYC, Intel Xeon)."]}